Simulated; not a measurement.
{"formula": "Cs2HgBiH", "space_group": "P2_1/m", "property": "electric field gradients and quadrupole couplings", "method": {"name": "r²SCAN+rVV10", "program": "dft", "known_error": "These runs use's own PAW data, which differ from the ground state's."}, "notes": ["Spin–orbit coupling is left out, which can move the gradients at and beside Hg and Bi. In our tests it moved some heavy elements' by next to nothing, and Bi's in Bi₂Se₃ by over half.", "We haven't compared a gradient at Hg with measurement, so the known error doesn't cover it.", "Our tests had no ²H.", "The remaining notes are on the crystal's structure and ground state.", "Without spin–orbit coupling, a narrow gap in r²SCAN+rVV10 of a compound of Sb, Te, Hg or Tl can be too wide as well as too narrow."], "caution": "Some of these results are doubtful; see the notes after them.", "values": {"sites": {"Cs1": {"Vzz_1e21_V_per_m2": -2.8, "asymmetry": 0.8, "isotope": "133Cs", "quadrupole_coupling_size_MHz": 0.233, "highest_NQR_line_MHz": 0.046}, "Cs2": {"Vzz_1e21_V_per_m2": -4.04, "asymmetry": 0.24, "isotope": "133Cs", "quadrupole_coupling_size_MHz": 0.335, "highest_NQR_line_MHz": 0.071}, "Hg": {"Vzz_1e21_V_per_m2": 64.4, "asymmetry": 0.17, "isotope": "201Hg", "quadrupole_coupling_size_MHz": 603, "highest_NQR_line_MHz": 303}, "Bi": {"Vzz_1e21_V_per_m2": -56.2, "asymmetry": 0.89, "Vzz_axis": "along c", "isotope": "209Bi", "quadrupole_coupling_size_MHz": 574, "highest_NQR_line_MHz": 89.2}, "H": {"Vzz_1e21_V_per_m2": 0.49, "asymmetry": 0.09, "isotope": "2H", "quadrupole_coupling_size_MHz": 0.034, "highest_NQR_line_MHz": 0.026}}}, "structure": {"cell": {"a": 7.846, "b": 4.868, "c": 10.62, "beta": 108.25}, "sites": [["Cs", "2e", 0.2024, 0.25, 0.3992], ["Cs", "2e", 0.2145, 0.25, 0.965], ["Hg", "2e", 0.545, 0.25, 0.7612], ["Bi", "2e", 0.6613, 0.25, 0.2875], ["H", "2e", 0.7939, 0.25, 0.8234]], "relaxed_in": "r²SCAN+rVV10", "starting_structure": "a calculated one from the Alexandria database"}, "ground_state": {"method": "r²SCAN+rVV10", "program": "dft", "energy_above_hull_meV_per_atom": 14, "magnetic_order": "none"}, "notes_on_the_results": {"notes": ["The gradients are for atoms at rest. Vzz is the tensor's principal value of largest size. A coupling is the size of eQVzz/h, for the isotope's tabulated quadrupole moment Q (Stone, IAEA, INDC(NDS)-0833, 2021, and for Bi arXiv:2503.19488). A site's number counts its element's sites in the structure's order.", "By Löwdin's projections in the DFT code, Bi's p orbital along the axis of Vzz holds 1.45 electrons, and the two across it 1.25 each on average. These counts move charge from anions to cations, so they compare only between sites with like neighbours, and to about 0.03 electron. In our tests such counts followed large changes of a gradient, but not always those of about 10%.", "Where the asymmetry is near 1, Vzz's sign and axis say little."]}, "run_times": {"this_property": ["r²SCAN+rVV10 single point with electric field gradients (10 atoms, 96 k-points): 32 s on 4 vCPUs (Intel Xeon).", "r²SCAN+rVV10 single point (10 atoms, 96 k-points): 47 s on 4 vCPUs (Intel Xeon).", "Together these used 5.3 vCPU-minutes."]}}